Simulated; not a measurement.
{"formula": "Y2Zn3Al", "space_group": "Imm2", "property": "optical response and colour of a metal", "method": {"name": "r²SCAN", "program": "dft", "known_error": "In our tests on 21 metals, its reflectance near 633 nm missed the measured one by 4 percentage points in the median, but by 19 to 28 in copper, TiN and AuAl₂, and in an earlier test by 38 in VN."}, "notes": ["The spectrum is that of independent particles, without local fields or spin–orbit coupling. The free electrons' damping isn't calculated, but taken as 0.1 eV. The transitions between bands are smeared by 0.1 eV, and their lifetimes, which would smooth peaks and dips, are left out.", "A reflectance is a flat surface's at normal incidence, and the colour is that of its mirror reflection in daylight. They and ε are means over polarisations. The film is free-standing and has that mean ε, and the sunlight is AM1.5G. The sphere is far smaller than the wavelength, and a value for a range is a mean over photon energy. The dip is the lowest clear local minimum from 390 to 750 nm, and its place is only rough.", "The lowest plasmon is taken as the first energy at which ε₁ rises through zero with an ε₂ under 2, or under 5 if that zero is sharp. The strongest peak of energy loss can lie far higher. Over 8 eV ε₁ often grazes zero, so the plasmon can be many eV wide, and another zero could have counted. Its energy hasn't been tested against measurement.", "The remaining notes are on the crystal's structure and ground state.", "The crystal lies 77 meV per atom above another structure of this formula, one built by analogy with a form of Ca₂Zn₃Ga, in space group Cm."], "values": {"unscreened_plasma_energy_of_free_electrons_eV": 4.8, "least_unscreened_plasma_energy_over_polarisations_eV": 4.18, "polarisation_of_plasmon_and_onset": "along a", "lowest_plasmon_eV": 13.37, "interband_onset_eV": null, "reflectance_percent": {"450 nm": 32, "550 nm": 46, "633 nm": 62, "650 nm": 64}, "permittivity_at_633_nm": {"ε1": -6.4, "ε2": 7.8}, "dip_in_reflectance": {"wavelength_nm": 470, "reflectance_percent": 32}, "interband_ε2": {"0.5 eV": 82, "0.75 eV": 37, "1 eV": 27, "1.25 eV": 17, "1.5 eV": 12, "2 eV": 7.3, "3 eV": 7.8, "5 eV": 8.9}, "plasmonic_quality_−ε1/ε2_at_633_nm": 0.82, "colour_CIELAB": {"L*": 75, "a*": 10, "b*": 18, "C*": 21}, "sunlight_absorbed_by_an_opaque_piece_percent": 37, "daylight_through_a_10_nm_film_percent": 52, "width_of_hyperbolic_range_eV": 0.0, "absorption_of_a_small_sphere_in_water_um2_per_um3": {"400 to 700 nm": 28, "700 to 1350 nm": 5.6}, "mean_interband_ε2_from_800_to_2500_nm": 30}, "structure": {"cell": {"a": 3.86, "b": 4.281, "c": 15.223}, "sites": [["Y", "2a", 0, 0, 0], ["Y", "2b", 0, 0.5, 0.2558], ["Zn", "2a", 0, 0, 0.4255], ["Zn", "2a", 0, 0, 0.5866], ["Zn", "2b", 0, 0.5, 0.8322], ["Al", "2b", 0, 0.5, 0.6679]], "relaxed_in": "r²SCAN", "starting_structure": "a calculated one from the Alexandria database"}, "ground_state": {"method": "r²SCAN", "program": "dft", "energy_above_hull_meV_per_atom": 77, "magnetic_order": "none"}, "notes_on_the_results": {"notes": ["The free electrons' plasma energy is 4.80 eV (5.6 along a, 4.2 along b and 4.5 along c). The plasmon is given for light polarised along a, where the crystal conducts best. With the transitions between bands, the lowest plasmon lies at 13.37 eV, where that polarisation's ε₁ rises through zero and ε₂, with the free electrons' part, is 0.30.", "Up to 8 eV, the mean ε₂ of the transitions between bands has a local peak of 11 at 4.0 eV. For light polarised along a, the ε₂ of the transitions between bands is already over 1 at 0.3 eV, the lowest energy that is looked at, so no onset is given. A clear window, in which it stays under 1 just above the plasmon, is looked for only where the plasmon lies under 5 eV.", "At 633 nm, by axis, ε is −9.2 + 9.6i along a, −3.8 + 9.8i along b and −6.0 + 3.9i along c. Depending on the polarisation, it reflects 67% along a, 52% along b and 69% along c, a contrast of 17 points.", "Between 0.5 and 5 eV, a small sphere of it in water absorbs with its most prominent peak at 2.16 eV, where its cross-section for each volume is 39 μm² per μm³ and ε is −2.6 + 3.3i for the polarisation that absorbs most. By 5 eV that cross-section has risen further, to 58. The sphere's plasmon needs ε₁ near −3.5 and a small ε₂.", "From 2.35 eV to 4.36 eV, ε₁ is negative for one polarisation and positive for another. But to count as hyperbolic it has to be larger in size than ε₂ in both, and no such range is 0.05 eV wide. Within that stretch it comes nearest at 2.48 eV, where ε is −4.1 + 6.6i along a, 0.41 + 6.3i along b and 1.9 + 3.1i along c."]}, "run_times": {"this_property": ["r²SCAN single point with independent-particle optics (6 atoms, 480 k-points, 240-point k-mesh for the optics, 80 bands, k·p interpolation between the k-points): 73 s on 4 vCPUs (Intel Xeon)."]}}